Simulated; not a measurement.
{"formula": "Hf2SnP", "space_group": "P6_3/mmc", "property": "relaxed structure and formation energy", "method": {"name": "r²SCAN", "program": "dft", "known_error": "On compounds other than oxides and halides in our tests, it missed measured formation enthalpies by 0.06 eV per atom and volumes by 1.6% on average. Its competing phases and elements may have used any of our builds. Put on one zero, their energies agreed within 0.13 meV per atom in nine of ten, but about one magnetic run in fifty ended in another state."}, "notes": ["A learned potential took the relaxation's first steps, and DFT finished it. No distortion of lower symmetry was looked for, except any that an order of spins or orbitals brings, so the crystal may be unstable against one.", "The values with spin–orbit coupling rest on a further run, with no atom moved. All the others leave it out.", "The hull is built from a list of measured and predicted phases of these elements, in the same method. Most of those were relaxed by a learned potential and then loosely by DFT, which in a few left the potential's cell as it was.", "In our tests the cohesive energies of 22 transition metals missed by 0.4 eV per atom on average, and a compound carries its elements' errors in proportion.", "The states at the Fermi level are averaged over about 0.1 eV.", "Our list of phases has no other structure of this formula, so none was compared.", "r²SCAN puts grey tin, the reference for Sn, about 0.1 eV per atom too far below white tin, the metal (against the real difference in Mehl et al., arXiv:2010.07168). So a metal's formation energy can be about 0.1 eV too high for each Sn atom, as our fit to measured intermetallics also finds, with a wide scatter. That changes its energy above the hull only where elemental Sn is a competing phase."], "values": {"formation_energy_eV_per_atom": -0.892, "energy_above_hull_meV_per_atom": 55, "cohesive_energy_eV_per_atom": 5.73, "band_gap_eV": 0.0, "states_at_fermi_level_per_eV_per_atom": 0.71, "unenhanced_sommerfeld_coefficient_mJ_per_K2_per_mol_of_atoms": 1.66, "density_g_per_cm3": 10.27, "volume_Å3_per_atom": 20.48, "magnetic_order": "none", "formation_energy_with_spin_orbit_eV_per_atom": -0.895, "band_gap_with_spin_orbit_eV": 0.0, "states_at_fermi_level_with_spin_orbit_per_eV_per_atom": 0.69, "dimensions_of_bonding": 3, "is_polar": false, "nearest_neighbours_Å": {"Hf–P": 2.54, "Hf–Sn": 3.0}, "neighbours": {"Hf": "3 P at 2.54 Å, 3 Sn at 3.00 Å and 9 Hf (3 at 3.53 and 6 at 3.65 Å)", "Sn": "6 Hf at 3.00 Å and 6 Sn at 3.65 Å", "P": "6 Hf at 2.54 Å [PHf₆ octahedron]"}, "lowest_mixture_of_other_formulas": [{"formula": "Hf5Sn3P", "space_group": "P6_3/mcm", "share_of_atoms": 0.562, "formation_energy_eV_per_atom": -0.726, "structure_is_by_analogy": true}, {"formula": "HfP", "space_group": "P6_3/mmc", "share_of_atoms": 0.375, "formation_energy_eV_per_atom": -1.437, "structure_is_from": "the Materials Project"}, {"formula": "Sn", "share_of_atoms": 0.062}], "energy_above_that_mixture_meV_per_atom": 55}, "structure": {"cell": {"a": 3.654, "c": 14.17}, "sites": [["Hf", "4f", "1/3", "2/3", 0.5997], ["Sn", "2c", "1/3", "2/3", 0.25], ["P", "2a", 0, 0, 0]], "relaxed_in": "r²SCAN", "before_relaxation": {"source": "a calculated one, made by putting other elements into a structure from the Materials Project or the Crystallography Open Database and relaxing it with the learned potential PET-OMat", "space_group": "P6_3/mmc", "cell": {"a": 3.617, "c": 14.537}, "sites": [["Hf", "4f", "1/3", "2/3", 0.5992], ["Sn", "2c", "1/3", "2/3", 0.25], ["P", "2a", 0, 0, 0]]}}, "notes_on_the_results": {"notes": ["Through its 3 P, Hf shares edges with 3 Hf, and corners with 9 Hf (Hf–P–Hf 92 to 180°). That count leaves out Sn.", "The formation energy is relative to hcp Hf, grey Sn and black P (measured enthalpies usually start from red P or else from white P, which lies higher).", "No lower state came from starting with parallel or opposed spins."]}, "run_times": {"relaxation_and_ground_state": ["The learned potential PET-MAD, first guess at the structure, which DFT may not use (8 atoms): 16 s on 4 vCPUs (AMD EPYC).", "r²SCAN single point, 11 runs: from 5 s (8 atoms, 72 k-points, spin-polarised) to 49 s (8 atoms, 784 k-points) on 4 vCPUs, summing to 3.6 min.", "r²SCAN relaxation, 2 runs (8 atoms): 10 s (300 k-points, 6 steps) and 27 s (784 k-points, 5 steps) on 4 vCPUs (Intel Xeon 6975P-C).", "r²SCAN single point with band energies (8 atoms, 363 k-points, bands at 125 k-points): 61 s on 4 vCPUs (AMD EPYC 7R32).", "r²SCAN single point with density of states (8 atoms, 128 k-points, 1,024-point k-mesh for the density of states): 16 s on 4 vCPUs (Intel Xeon 6975P-C).", "r²SCAN+SOC single point with density of states (8 atoms, 128 k-points, 1,024-point k-mesh for the density of states): 33 s on 4 vCPUs (AMD EPYC 9R45).", "Together these used 25 vCPU-minutes."]}}